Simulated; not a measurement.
{"formula": "CaZn2P2", "space_group": "P-3m1", "property": "band gap under pressure", "method": {"name": "r²SCAN, from cells of slightly less and more volume with the shape and atoms relaxed, at 0 K", "program": "dft", "known_error": "In our tests of r²SCAN on nine mostly stiff crystals without moments, the gap's dE/d ln V was on average 1.0 eV from the measured one and its dE/dP 7 meV per GPa, though a soft crystal's error per GPa can be many times that."}, "notes": ["The remaining notes are on the crystal's structure and ground state.", "The gap in r²SCAN is typically 20 to 30% too narrow, by our tests."], "values": {"gap_slope_with_pressure_meV_per_GPa": -13.7, "gap_slope_with_log_volume_eV": 1.01, "least_direct_gap_slope_with_log_volume_eV": -2.32, "hydrostatic_bulk_modulus_GPa": 74.1}, "structure": {"cell": {"a": 4.014, "c": 6.811}, "sites": [["Ca", "1a", 0, 0, 0], ["Zn", "2d", "1/3", "2/3", 0.3668], ["P", "2d", "1/3", "2/3", 0.7366]], "relaxed_in": "r²SCAN", "starting_structure": "a measured one from the Crystallography Open Database"}, "ground_state": {"method": "r²SCAN", "program": "dft", "energy_above_hull_meV_per_atom": 0, "band_gap_eV": 1.11, "magnetic_order": "none"}, "notes_on_the_results": {"notes": ["With 2% less and more volume (steps of 0.02 in ln V), and the shape and atoms relaxed, the pressure changes by +1.54 and −1.42 GPa, which is a bulk modulus of 74.1 GPa. Each 1% of volume changes a by 0.30% and c by 0.39%.", "The r²SCAN gap changes by −21 meV when squeezed and by +20 meV when stretched, so dE/d ln V is 1.01 eV and dE/dP is −13.7 meV per GPa.", "The least direct gap changes by +46 meV when squeezed and by −46 meV when stretched, so its dE/d ln V is −2.32 eV and its dE/dP is 31.4 meV per GPa."]}, "run_times": {"this_property": ["r²SCAN relaxation in a fixed cell, 5 runs (5 atoms, 450 k-points): from 6 s (1 step) to 15 s (4 steps) on 4 vCPUs (AMD EPYC), summing to 55 s.", "r²SCAN single point with band energies, 3 runs (5 atoms, 144 k-points, bands at 52 k-points): 3 s each on 4 vCPUs (AMD EPYC), summing to 9 s.", "Together these used 4.3 vCPU-minutes."]}}